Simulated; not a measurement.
{"formula": "La2Ni3Al9", "space_group": "C2/c", "property": "plasma frequency and Fermi velocity", "method": {"name": "r²SCAN", "program": "The DFT code and BoltzTraP2 26.3.1", "known_error": "In our tests on 28 metals, its plasma frequencies missed the measured ones by 13% in the median and were mostly too high, most of all in the magnets Fe and FeSn, at 1.7 and 2.6 times the measured."}, "notes": ["BoltzTraP2 interpolated the bands from 7159 irreducible k-points. The sums over the Fermi surface are at 300 K, without spin–orbit coupling. The plasma frequency is Drude's, unscreened. All electrons are taken to have one mean free path λ, which isn't calculated. Correlations that make electrons heavier are left out."], "structure": {"cell": {"a": 13.131, "b": 7.52, "c": 10.475, "beta": 114.64}, "sites": [["La", "8f", 0.1694, 0.0846, 0.2505], ["Ni", "4c", 0.25, 0.25, 0], ["Ni", "8f", 0.0844, 0.2458, 0.5008], ["Al", "4e", 0, 0.3736, 0.25], ["Al", "8f", 0.061, 0.0861, 0.9322], ["Al", "8f", 0.096, 0.4157, 0.04], ["Al", "8f", 0.1021, 0.317, 0.7467], ["Al", "8f", 0.2247, 0.4198, 0.4334]], "relaxed_in": "r²SCAN", "starting_structure": "a calculated one from the Alexandria database"}, "values": {"plasma_frequency_eV": 1.94, "rms_fermi_velocity_1e5_m_per_s": 2.38, "resistivity_times_mean_free_path_1e-16_ohm_m2": 35.2, "lowest_plasma_frequency_eV": 1.66, "highest_plasma_frequency_eV": 2.22, "resistivity_times_mean_free_path_along_best_axis_1e-16_ohm_m2": 27.9, "resistivity_times_mean_free_path_along_worst_axis_1e-16_ohm_m2": 47.3}, "ground_state": {"method": "r²SCAN", "program": "dft", "energy_above_hull_meV_per_atom": 90, "magnetic_order": "none"}, "notes_on_the_results": {"notes": ["The plasma frequency is 2.22 eV at 8° from [101], 1.90 along b and 1.66 at 6° from [10−1], with a root mean square of 1.94. On their own k-mesh, these sums have 0.43 states per eV and atom at the Fermi level.", "The resistivity times λ is 27.9 × 10⁻¹⁶ Ω m² at 9° from [101], 35.4 along b and 47.3 at 5° from [10−1], with a harmonic mean of 35.2."]}, "run_times": {"this_property": ["r²SCAN single point with band energies, 24 runs (28 atoms, 108 k-points): from 17 s (bands at 46 k-points) to 3.2 min (bands at 716 k-points) on 16 vCPUs, summing to 28 min.", "BoltzTraP2, band interpolation and Boltzmann transport, 5 runs (28 atoms): from 2 s (9 bands, 46 irreducible k-points) to 38 s (10 bands, 2,414 irreducible k-points) on 4 vCPUs (AMD EPYC), summing to 54 s.", "BoltzTraP2, band interpolation and Boltzmann transport (28 atoms, 10 bands, 7,159 irreducible k-points): 2.0 min on 32 vCPUs (Intel Xeon).", "Together these used 8.5 vCPU-hours."]}}